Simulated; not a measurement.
{"formula": "Cs2ThCl8", "space_group": "C2/m", "property": "band gap", "method": {"name": "HSE06, without phonons or spin–orbit coupling, but for the values that name the coupling", "program": "dft"}, "notes": ["The change that spin–orbit coupling makes to the gap is from HSE06 made self-consistent with it.", "Coordinates of k are in the reciprocal axes of the conventional cell."], "caution": "The crystal's structure or ground state is in some doubt; see the notes after the results.", "structure": {"cell": {"a": 10.291, "b": 9.297, "c": 8.716, "beta": 112.5}, "sites": [["Cs", "4i", 0.2285, 0, 0.6305], ["Th", "2a", 0, 0, 0], ["Cl", "4i", 0.2701, 0, 0.0322], ["Cl", "4i", 0.4298, 0, 0.3782], ["Cl", "8j", 0.0561, 0.1916, 0.2499]], "relaxed_in": "r²SCAN+rVV10", "starting_structure": "a calculated one from the Alexandria database"}, "values": {"band_gap_eV": 4.4, "gap_type": "direct", "valence_top_at": "zone-boundary point k = (0, 0, 0.5)", "conduction_bottom_at": "zone-boundary point k = (0, 0, 0.5)", "least_direct_gap_eV": 4.4, "band_gap_with_spin_orbit_eV": 4.39, "least_direct_gap_with_spin_orbit_eV": 4.39}, "ground_state": {"method": "r²SCAN+rVV10", "program": "dft", "energy_above_hull_meV_per_atom": 67, "band_gap_eV": 3.25, "band_gap_with_spin_orbit_eV": 3.24, "magnetic_order": "none"}, "notes_on_the_results": {"notes": ["The remaining notes are on the crystal's structure and ground state.", "The crystal's relaxation moved far from the starting structure."], "on_the_method": {"known_error": "In our tests on ten ionic halides to which it gave 4 to 6 eV, HSE06 was 1.1 to 2.6 eV narrower than the measured band gap."}}, "run_times": {"this_property": ["HSE06 single point with band energies, 2 runs (11 atoms, 12 k-points): 6 s (bands at 1 k-point) and 7 s (bands at 4 k-points) on 16 vCPUs (AMD EPYC).", "HSE06+SOC single point with band energies (11 atoms, 12 k-points, bands at 1 k-point): 33 s on 16 vCPUs (AMD EPYC).", "Together these used 12 vCPU-minutes."]}}